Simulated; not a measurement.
{"formula": "K4(H2P2O7)2·H2O", "space_group": "C2/c", "property": "point defect", "of": {"defect": "interstitial Li"}, "method": {"name": "HSE06 supercell at one k-point, with the atoms held where r²SCAN left them after a search in PBEsol, and corrected for its size", "program": "VASP 6.6.1, with our DFT code for the band gap and the permittivities, and pydefect 0.10.1 for the correction"}, "notes": ["Charges from +1 to −1 were calculated, in a supercell of 116 atoms whose images lie 9.7 Å apart. There, at one mean-value k-point, away from Γ, VASP relaxed eight defect structures with PBEsol, and then, with r²SCAN, the best at each charge that the defect held. A relaxation stops, often at its first step in the second functional, once it is predicted to gain under 4 meV more in the first or 8 meV in the second, and that gain is counted. One that runs out of steps may have up to 50 meV left. The size correction (after Kumagai and Oba) uses a static permittivity of 5.0 to 5.6 by axis.", "Only its likeliest places were calculated, so a lower one may have been missed. Only the nearest neighbours are listed, so longer bonds may be left out.", "The remaining notes are on the crystal's structure and ground state.", "The gap in r²SCAN is typically 20 to 30% too narrow, by our tests."], "caution": "Some of these results are doubtful; see the notes after them.", "values": {"host_band_gap_eV": 7.12, "stable_charges": [1, 0], "further_charges_may_be_stable": true, "transition_levels": [{"charges": "+1/0", "above_valence_band_eV": null, "below_conduction_band_eV": null}]}, "structure": {"cell": {"a": 18.031, "b": 6.925, "c": 14.262, "beta": 121.07}, "sites": [["K", "8f", 0.0164, 0.2233, 0.3961], ["K", "8f", 0.2232, 0.4079, 0.3711], ["H", "8f", 0.0494, 0.4122, 0.7868], ["H", "8f", 0.0911, 0.2983, 0.65], ["H", "8f", 0.1461, 0.2398, 0.9665], ["P", "8f", 0.1409, 0.0937, 0.7846], ["P", "8f", 0.1697, 0.4456, 0.0939], ["O", "4e", 0, 0.5009, 0.25], ["O", "8f", 0.0828, 0.1565, 0.6608], ["O", "8f", 0.1112, 0.4856, 0.1377], ["O", "8f", 0.1142, 0.1009, 0.3003], ["O", "8f", 0.148, 0.2394, 0.0389], ["O", "8f", 0.1444, 0.2548, 0.8581], ["O", "8f", 0.1751, 0.4044, 0.5224], ["O", "8f", 0.2354, 0.0826, 0.7962]], "relaxed_in": "r²SCAN", "starting_structure": "a calculated one from the Materials Project"}, "ground_state": {"method": "r²SCAN", "program": "our DFT code", "energy_above_hull_meV_per_atom": 14, "magnetic_order": "none"}, "notes_on_the_results": {"notes": ["VASP then ran HSE06 on three of the defect's structures and on the perfect cell, with the atoms held. Those are the states that were stable in r²SCAN or might become so, and the hybrid hasn't tested any other charge. The valence-band top is the perfect cell's highest level, moved by r²SCAN's step from its k-point to the true top, and the gap of 7.1 eV is HSE06's by our DFT code.", "As the Fermi level rises through the gap, the defect's charge goes from +1 to 0. (+1/0) isn't settled: at a charge of 0, no state was found that holds its electron, but with a calculated band mass of 0.53 free-electron masses that would be bound too tightly for a hydrogen-like model. It isn't known whether the defect can turn negative.", "Counting from the valence-band top, the study from r²SCAN's energies, in the same gap, has (+1/0) not settled.", "At a charge of +1, it has 3 O at 1.84 Å, and 2 K atoms have moved 0.9 Å away from it.", "These further numbers aren't settled. Another state at a charge of 0 isn't counted, since some of the charge is in a band. If it is counted, then by HSE06's own states, at +1 and 0, (+1/0) lies 0.04 eV inside the conduction band. The energy of so spread an electron depends on the cell. At its one k-point, the perfect crystal's lowest empty level lies 0.37 eV above the conduction-band bottom, and the electron gains up to 0.09 eV by exchange with itself.", "HSE06 often makes so wide a gap too narrow, by a few tenths of an eV or, in the widest, by over 2 eV, so levels may lie further from one edge or both than is given, and one just inside the true gap may be missed."], "on_the_method": {"known_error": "This sort of defect wasn't checked systematically, but donors' levels deeper than 0.1 eV were 0.3 eV from measured ones on average, and anion vacancies' 0.5 eV."}}, "run_times": {"this_property": ["Our DFT code, r²SCAN single point (58 atoms, 24 k-points): 20 s on 16 vCPUs (Intel Xeon).", "Our DFT code, HSE06 single point with band energies (58 atoms, 12 k-points, bands at 1 k-point): 8.8 min on 32 vCPUs (Intel Xeon).", "Our DFT code, r²SCAN single point with band energies (58 atoms, 30 k-points, bands at 4 k-points): 28 s on 16 vCPUs (Intel Xeon).", "Our DFT code, r²SCAN DFPT Γ-point phonons, permittivity and Born charges with their ground state (58 atoms, 24 k-points, further k-points of its own for the field's response): 7.4 min on 16 vCPUs (Intel Xeon).", "pydefect, finite-size charge corrections, 11 runs: 2 to 4 s each on 4 vCPUs, summing to 29 s.", "Its runs, timed or not, include those on the perfect crystal, and the semilocal search for the defect's structures."]}}